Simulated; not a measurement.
{"formula": "GaTaO4", "space_group": "C2/m", "property": "surface energy and band edges", "of": {"face": "(1 1 1)", "termination": "O, with TaO at 0.59 Å and Ga at 1.32 Å beneath it as cut"}, "method": {"name": "r²SCAN on a slab, with HSE06 for the band edges that are marked so", "program": "dft", "known_error": "In our tests on ten faces, ionisation energies were on average 0.4 eV off in HSE06 and 0.8 in r²SCAN, and up to 1.1 and 1.7 too low (MgO), and seven faces' affinities 0.3 and 0.4 eV off on average, and up to 0.9 and 1.2; the surface energy is untested."}, "notes": ["The cut isn't flat, but goes round some atoms.", "The cut breaks 8.0 Ga–O (1.97 to 2.02 Å) and 8.0 Ta–O (1.96 to 2.48 Å) bonds per nm², for the two new faces together.", "The slab is bare and stoichiometric. A learned potential (PET-OMat) chose its cut and starting positions, from which r²SCAN relaxed it, with its middle held. A reconstruction may have been missed.", "The values leave out spin–orbit coupling.", "The remaining notes are on the crystal's structure and ground state.", "In a wide-gap oxide of Ti, V, Nb, Ta, Mo or W, the gap in r²SCAN is typically 0 to 15% below the measured edge of absorption, by our tests."], "caution": "Some of these results are doubtful; see the notes after them.", "structure": {"cell": {"a": 12.487, "b": 3.753, "c": 6.683, "beta": 106.94}, "sites": [["Ga", "4i", 0.0938, 0, 0.1951], ["Ta", "4i", 0.1911, 0, 0.769], ["O", "4i", 0.0647, 0, 0.8818], ["O", "4i", 0.1259, 0, 0.4925], ["O", "4i", 0.2722, 0, 0.1543], ["O", "4i", 0.3556, 0, 0.7932]], "relaxed_in": "r²SCAN", "starting_structure": "a calculated one from the Alexandria database", "slab": {"atoms": 72, "thickness_A": 18.1, "surface_cell": {"a": 6.52, "b": 7.66, "gamma": 95.9}}}, "values": {"surface_energy_J_per_m2": 0.67, "ionisation_energy_eV": 7.56, "electron_affinity_eV": 3.29, "ionisation_energy_hse06_eV": 8.35, "electron_affinity_hse06_eV": 2.92, "gap_at_face_eV": 4.27, "tensile_surface_stress_averaged_over_directions_N_per_m": 0.5, "outer_atoms_move_out_from_slab_middle_A": {"O": -0.02}}, "ground_state": {"method": "r²SCAN", "program": "dft", "energy_above_hull_meV_per_atom": 58, "magnetic_order": "none"}, "notes_on_the_results": {"notes": ["Relaxing moves O atoms by up to 1.3 Å, so the values are of a face that has rearranged, and may no longer end as it was cut.", "The remaining notes are on the crystal's structure and ground state.", "The crystal lies 58 meV per atom above another structure of this formula, one built by analogy with a form of InTaO₄, in space group P2/c."]}, "run_times": {"this_property": ["The learned potential PET-OMat, first guess at the structure, which DFT may not use (12 atoms): 13 s on 4 vCPUs (AMD EPYC).", "The learned potential PET-OMat, screening and relaxations of candidate slabs, 3 runs (at most 128 atoms): from 52 s (1 face) to 5.4 min (14 faces) on 16 vCPUs, summing to 9.3 min.", "r²SCAN relaxation in a fixed cell, 6 runs (cell with vacuum): from 8 s (24 atoms, 15 k-points, 5 steps) to 31 s (72 atoms, 9 k-points, 6 steps) on 16 vCPUs, summing to 1.9 min.", "r²SCAN single point, 6 runs (cell with vacuum): from 7 s (36 atoms, 18 k-points) to 21 s (72 atoms, 12 k-points) on 16 vCPUs (AMD EPYC), summing to 72 s.", "r²SCAN single point, 6 runs: from 10 s (12 atoms, 144 k-points) to 19 s (24 atoms, 18 k-points, cell with vacuum) on 4 vCPUs (AMD EPYC), summing to 76 s.", "r²SCAN single point with band energies, 3 runs (cell with vacuum): from 17 s (36 atoms, 18 k-points, bands at 26 k-points) to 41 s (72 atoms, 12 k-points, bands at 20 k-points) on 16 vCPUs (AMD EPYC), summing to 79 s.", "r²SCAN single point with band energies, 2 runs (12 atoms, bands at 1 k-point): 7 s (36 k-points) and 8 s (60 k-points) on 4 vCPUs (AMD EPYC).", "HSE06 single point with band energies (12 atoms, 36 k-points, bands at 4 k-points): 11 s on 16 vCPUs (AMD EPYC).", "HSE06 single point, 3 runs (cell with vacuum): from 16 s (24 atoms, 8 k-points) to 39 s (48 atoms, 4 k-points) on 16 vCPUs (AMD EPYC), summing to 75 s.", "Together these used 4.1 vCPU-hours.", "These runs were for 3 cuts of its faces together."]}}